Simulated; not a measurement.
{"formula": "Na4Sc3PuS8", "space_group": "R-3m", "property": "relaxed structure and formation energy", "method": {"name": "r²SCAN", "program": "dft", "known_error": "On compounds of Pa to Cm in our tests, with or without rVV10, it missed over 50 measured formation enthalpies by 0.07 to 0.08 eV per atom and 147 volumes by 2.2% on average."}, "notes": ["A learned potential took the relaxation's first steps, and DFT finished it. No distortion of lower symmetry was looked for, except any that an order of spins or orbitals brings, so the crystal may be unstable against one.", "The values with spin–orbit coupling rest on a further run, with no atom moved and the spins started along c. All the others leave it out. With Pa to Cm we haven't tested the coupling's effect on the formation energy against measurement, and it can differ much between functionals and between programs.", "The hull is built from a list of measured and predicted phases of these elements, in the same method. Most of those were relaxed by a learned potential and then loosely by DFT, which in a few left the potential's cell as it was.", "In our tests the cohesive energies of 22 transition metals missed by 0.4 eV per atom on average, and a compound carries its elements' errors in proportion.", "In our tests the cohesive energies of Th to Cm missed by up to 1 eV per atom.", "The density takes Pu's mass number as 244.", "A label such as Na1 counts that element's sites, in the structure's order.", "The formation energy is relative to bcc Na, hcp Sc (ferromagnetic in r²SCAN, unlike the real metal; the moments lower that metal by about 40 meV per Sc atom), distorted δ-Pu (not its usual form, antiferromagnetic in r²SCAN, unlike the real metal) and orthorhombic S₈.", "Our list of phases has no other structure of this formula, so none was compared.", "A partly filled 5f shell has several states in r²SCAN, and a calculation can end in one that is up to 0.1 eV per atom above the lowest, with another gap and another ranking of the magnetic orders.", "The moments on plutonium are the spins alone, without the orbital moment, which opposes the spin and is usually as large or larger. The real moments on plutonium, and their order, may be quite different, or they may vanish. With five 5f electrons plutonium's real moment is about 1 μB at most, and with six it is zero, so a larger spin here doesn't mean a larger real moment.", "Plutonium has no stable isotope, so this crystal is radioactive.", "Whether the band gap is direct is left open, since the calculated cell is nearly 4 copies of a smaller one, whose bands it folds together. r²SCAN puts the filled 5f levels of plutonium too high and the empty ones too low, so the real gap may be much wider than r²SCAN's.", "With spin–orbit coupling a gap in r²SCAN is usually too narrow, so it needn't be nearer the real one than the gap without.", "r²SCAN can choose the wrong magnetic order, or give one to a crystal that really has none."], "caution": "Some of these results are doubtful; see the notes after them.", "values": {"formation_energy_eV_per_atom": -1.981, "energy_above_hull_meV_per_atom": 17, "cohesive_energy_eV_per_atom": 4.69, "band_gap_eV": 0.81, "density_g_per_cm3": 3.59, "volume_Å3_per_atom": 21.05, "magnetic_order": "ferromagnetic", "kind_of_order_is_decided_in_this_method": false, "net_moment_μB_per_formula_unit": 5.0, "formation_energy_with_spin_orbit_eV_per_atom": -1.978, "band_gap_with_spin_orbit_eV": 0.59, "dimensions_of_bonding": 3, "is_polar": false, "nearest_neighbours_Å": {"Sc–S": 2.61, "Pu–S": 2.74, "Na–S": 2.8}, "neighbours": {"Na1": "6 S at 2.80 Å [NaS₆ octahedron, angles 82 to 98°]", "Na2": "6 S (2 at 2.90 and 4 at 2.92 Å) [NaS₆ octahedron, angles 83 to 97°]", "Sc": "6 S (4 at 2.61 and 2 at 2.64 Å) [ScS₆ octahedron, angles 86 to 94°]", "Pu": "6 S at 2.74 Å [PuS₆ octahedron, angles 86 to 94°]", "S1": "3 Sc at 2.64 Å and 3 Na at 2.90 Å", "S2": "2 Sc at 2.61 Å, 1 Pu at 2.74 Å and 3 Na (1 at 2.80 and 2 at 2.92 Å)"}, "shortest_distances_of_other_pairs_Å": {"Na–Na": 3.85, "Sc–Sc": 3.85, "Sc–Pu": 3.85, "Na–Sc": 3.97, "Na–Pu": 3.97}, "lowest_mixture_of_other_formulas": [{"formula": "NaScS2", "space_group": "R-3m", "share_of_atoms": 0.75, "formation_energy_eV_per_atom": -2.018, "structure_is_from": "the Materials Project"}, {"formula": "NaPuS2", "space_group": "R-3m", "share_of_atoms": 0.25, "formation_energy_eV_per_atom": -1.938, "structure_is_by_analogy": true}], "energy_above_that_mixture_meV_per_atom": 17}, "structure": {"cell": {"a": 7.693, "c": 19.715}, "sites": [["Na", "3a", 0, 0, 0], ["Na", "9e", 0.5, 0, 0], ["Sc", "9d", 0.5, 0, 0.5], ["Pu", "3b", 0, 0, 0.5], ["S", "6c", 0, 0, 0.2388], ["S", "18h", 0.1589, 0.8411, 0.0928]], "relaxed_in": "r²SCAN", "before_relaxation": {"source": "a calculated one from the Alexandria database", "space_group": "R-3m", "cell": {"a": 7.686, "c": 19.896}, "sites": [["Na", "3a", 0, 0, 0], ["Na", "9e", 0.5, 0, 0], ["Sc", "9d", 0.5, 0, 0.5], ["Pu", "3b", 0, 0, 0.5], ["S", "6c", 0, 0, 0.2385], ["S", "18h", 0.1602, 0.8398, 0.0934]]}}, "notes_on_the_results": {"notes": ["Opposed spins lay about as low or lower in the rougher runs, and that order may not have been relaxed in the structure by which parallel spins then gained, so the kind of order isn't decided.", "Through its 6 S, Na1 shares edges with 6 Na and 6 Sc, and corners with 6 Pu. Through its 6 S, Na2 shares edges with 6 Na, 4 Sc and 2 Pu, and corners with 6 Sc. Through its 6 S, Sc shares edges with 6 Na, 4 Sc and 2 Pu, and corners with 6 Na. Through its 6 S, Pu shares edges with 6 Na and 6 Sc, and corners with 6 Na."]}, "run_times": {"relaxation_and_ground_state": ["The learned potential PET-OMat, first guess at the structure, which DFT may not use (16 atoms): 10 s on 4 vCPUs (AMD EPYC).", "r²SCAN single point, 5 runs (16 atoms, spin-polarised): from 37 s (3×3×3 k-mesh) to 2.6 min (48 k-points, light settings) on 4 vCPUs (Intel Xeon), summing to 9.3 min.", "r²SCAN single point, 14 runs (spin-polarised): from 16 s (16 atoms, 50 k-points, light settings) to 3.1 min (16 atoms, 9×9×9 k-mesh) on 16 vCPUs (Intel Xeon), summing to 17 min.", "r²SCAN relaxation, 4 runs (spin-polarised): from 1.9 min (16 atoms, 5×5×5 k-mesh, 6 steps) to 4.0 min (32 atoms, 64 k-points, 4 steps) on 16 vCPUs (Intel Xeon), summing to 11 min.", "r²SCAN single point with band energies, 3 runs (16 atoms, spin-polarised): from 35 s (48 k-points, bands at 15 k-points) to 88 s (120 k-points, bands at 134 k-points) on 16 vCPUs (Intel Xeon), summing to 3.5 min.", "r²SCAN+SOC single point with band energies, 2 runs (16 atoms, 48 k-points): 4.2 min (bands at 15 k-points) and 8.3 min (with a search for the band edges over many further k-points) on 16 vCPUs (Intel Xeon).", "Together these used 12 vCPU-hours."]}}